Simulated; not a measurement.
{"title": "The residual resistivity of amorphous W45Si30N25", "composition, at.%": {"W": 45.0, "Si": 30.0, "N": 25.0}, "series": ["The residual resistivity of amorphous W–Si–N with W:Si about 3:2", "The residual resistivity of amorphous W–Si–N with about 25 at.% N"], "method": "The Kubo–Greenwood formula, summed by our own script on the levels and velocities of plane-wave PAW DFT in VASP 6.6.1, in r²SCAN, PBEsol and LDA, all on structures that PBEsol relaxed at 520 eV on 2×2×2 k-points. Each method has one self-consistent run on each cell, on 8 other inequivalent k-points, at 400 eV, with a Gaussian smearing of 0.1 eV and the PBE PAW datasets N, Si and W. The runs have no spin, and no moments were tried. A periodic cell conducts perfectly by itself, so each one's conductivity, as a mean over directions, was summed with an added scattering rate η of 0.1 to 0.5 eV (a Lorentzian's half width), and fitted to 1/(ρ + aη) + cη. The result is the cells' mean ρ, and the extrapolation is our own. The atoms are at rest, so it leaves out phonons, as well as grain boundaries, surfaces, spin–orbit coupling and localisation beyond the cell.", "structures found by": "Three glasses of 140 atoms in a cube were quenched on the learned potential PET-MAD-XS, which has no spin, with every mass set to 40 u. Each random packing was held at 4200 K for 4 ps, cooled to 1260 K at a fixed volume, in 20 ps, and then further at zero pressure. The learned potential PET-MAD relaxed its atoms, and PBEsol then relaxed those and its volume. That is a far faster quench than any real one, and a deposited film may be less dense, differently ordered, partly crystalline or of several phases.", "our tests": "We haven't tested the size of the glass's cell, or the speed of its quench.", "lab check": "This method missed its lab check on glasses. r²SCAN (or PBEsol, for one with moments) was off by a factor of 1.5 on average, where our limit for passing is 1.35, against the measured resistivities of 14 amorphous alloys of transition metals with Si, Al or N. It was too low for 12 of them, and sevenfold too low for the richest in Si. It also put two of Ti with Si in the wrong order, among three pairs that differ only in composition. All were of two elements, only one had N, and none had Cu, Ru, Rh, Ir, B, C, O or two transition metals.", "doubts": ["Some of these results are doubtful; see the notes after them."], "results": {"r²SCAN": {"the residual resistivity, in µΩ·cm": 267, "the same from each cell alone, µΩ·cm": [273, 254, 273], "the same from η of 0.2 to 0.6 eV, µΩ·cm": 261, "states at the Fermi level, per eV and atom": 0.37}, "PBEsol": {"the residual resistivity, in µΩ·cm": 251, "the same from each cell alone, µΩ·cm": [259, 235, 257], "the same from η of 0.2 to 0.6 eV, µΩ·cm": 245, "states at the Fermi level, per eV and atom": 0.4}, "LDA": {"the residual resistivity, in µΩ·cm": 249, "the same from each cell alone, µΩ·cm": [257, 233, 256], "the same from η of 0.2 to 0.6 eV, µΩ·cm": 243, "states at the Fermi level, per eV and atom": 0.41}}, "the methods' range, as % of their mean": 7, "each element's rough share of the states at the Fermi level within the atoms' spheres, in r²SCAN, %": {"W": 88, "Si": 6, "N": 6}, "the relaxed cells, in PBEsol": {"density, g/cm³": 11.9, "shortest and typical distance from an atom of the first element to the nearest of the second, Å": {"N–N": [2.35, 2.66], "N–Si": [1.68, 1.84], "N–W": [1.84, 2.03], "Si–Si": [2.28, 2.5], "Si–W": [2.35, 2.5], "W–W": [2.5, 2.7]}}, "the first cell": {"vectors, Å": [[12.313, 0.0, 0.0], [0.0, 12.313, 0.0], [0.0, 0.0, 12.313]], "atoms, Å": [["N", 6.3, 7.24, 8.38], ["N", 5.5, 9.04, 6.24], ["N", 4.14, 10.86, 7.56], ["N", 8.24, 0.22, 3.48], ["N", 2.56, 7.52, 3.86], ["N", 9.95, 8.84, 3.69], ["N", 9.21, 0.41, 7.62], ["N", 4.25, 12.19, 0.19], ["N", 4.37, 11.08, 4.59], ["N", 9.54, 10.66, 9.51], ["N", 10.9, 12.01, 2.76], ["N", 7.27, 9.87, 3.84], ["N", 3.16, 2.46, 10.09], ["N", 2.64, 9.79, 2.61], ["N", 11.27, 5.9, 10.4], ["N", 6.68, 11.88, 9.61], ["N", 9.72, 10.91, 5.34], ["N", 4.86, 8.46, 1.52], ["N", 8.92, 6.92, 1.41], ["N", 3.84, 8.36, 8.81], ["N", 12.19, 3.46, 3.96], ["N", 7.81, 7.69, 5.33], ["N", 6.01, 10.79, 1.89], ["N", 5.58, 4.82, 8.52], ["N", 10.43, 1.35, 4.83], ["N", 0.95, 8.91, 9.39], ["N", 2.2, 9.62, 5.65], ["N", 6.97, 11.56, 5.8], ["N", 1.35, 11.26, 7.6], ["N", 4.51, 10.57, 10.3], ["N", 10.29, 2.35, 10.03], ["N", 11.75, 9.47, 7.15], ["N", 7.07, 9.43, 10.88], ["N", 8.37, 9.83, 7.34], ["N", 6.28, 4.3, 0.37], ["Si", 6.1, 1.97, 7.78], ["Si", 1.13, 1.13, 5.66], ["Si", 1.51, 4.39, 9.39], ["Si", 0.69, 10.42, 6.23], ["Si", 4.69, 1.15, 2.47], ["Si", 0.62, 2.86, 1.18], ["Si", 6.87, 4.15, 2.15], ["Si", 11.57, 9.74, 1.24], ["Si", 7.95, 3.38, 9.51], ["Si", 9.91, 5.87, 7.25], ["Si", 8.63, 9.19, 8.93], ["Si", 1.65, 10.48, 1.28], ["Si", 11.58, 8.94, 4.42], ["Si", 8.68, 1.42, 4.74], ["Si", 4.67, 8.88, 10.26], ["Si", 6.35, 2.47, 0.3], ["Si", 7.64, 3.54, 4.46], ["Si", 2.76, 8.84, 11.99], ["Si", 3.79, 6.08, 6.43], ["Si", 6.79, 12.09, 0.96], ["Si", 11.24, 3.79, 7.24], ["Si", 2.29, 6.45, 11.13], ["Si", 5.79, 1.89, 5.05], ["Si", 10.23, 3.89, 0.43], ["Si", 5.82, 7.23, 2.45], ["Si", 5.46, 5.66, 4.36], ["Si", 3.39, 3.7, 5.73], ["Si", 7.73, 0.63, 6.69], ["Si", 3.35, 3.0, 1.25], ["Si", 8.28, 5.52, 10.73], ["Si", 3.35, 1.47, 7.15], ["Si", 1.27, 5.87, 7.5], ["Si", 2.37, 0.96, 9.32], ["Si", 8.86, 9.98, 1.01], ["Si", 2.78, 10.51, 4.22], ["Si", 9.31, 2.79, 2.33], ["Si", 10.72, 6.19, 4.62], ["Si", 8.65, 1.35, 11.75], ["Si", 10.59, 8.52, 11.54], ["Si", 1.78, 10.45, 9.1], ["Si", 1.3, 0.18, 3.44], ["Si", 0.04, 12.26, 8.17], ["W", 2.62, 0.59, 1.33], ["W", 9.1, 10.64, 3.55], ["W", 3.01, 7.7, 1.99], ["W", 5.91, 4.79, 10.65], ["W", 2.88, 5.52, 3.96], ["W", 8.2, 5.82, 5.23], ["W", 7.03, 1.69, 2.63], ["W", 5.1, 12.14, 6.38], ["W", 11.55, 11.81, 4.76], ["W", 2.82, 11.39, 11.17], ["W", 8.08, 8.18, 2.84], ["W", 0.52, 9.69, 11.32], ["W", 0.57, 4.81, 5.32], ["W", 7.72, 11.25, 11.22], ["W", 0.58, 6.92, 3.32], ["W", 4.33, 6.35, 9.1], ["W", 11.25, 9.35, 9.13], ["W", 1.78, 2.93, 3.41], ["W", 0.27, 12.23, 10.54], ["W", 3.48, 0.77, 4.57], ["W", 6.5, 9.14, 0.49], ["W", 5.99, 4.17, 6.43], ["W", 0.47, 6.96, 9.56], ["W", 1.37, 3.12, 7.19], ["W", 8.62, 3.46, 6.99], ["W", 0.5, 7.37, 0.5], ["W", 3.3, 4.21, 11.21], ["W", 10.28, 3.59, 4.75], ["W", 12.19, 12.15, 1.14], ["W", 10.73, 7.61, 2.24], ["W", 3.93, 3.67, 8.52], ["W", 9.31, 0.18, 1.57], ["W", 4.66, 3.41, 3.55], ["W", 11.06, 1.75, 11.97], ["W", 3.78, 8.98, 7.05], ["W", 11.77, 4.81, 2.43], ["W", 10.13, 10.91, 7.21], ["W", 11.73, 7.52, 6.61], ["W", 6.17, 11.65, 3.84], ["W", 1.98, 5.25, 1.3], ["W", 4.43, 1.54, 11.37], ["W", 7.23, 6.2, 0.58], ["W", 7.6, 5.57, 8.27], ["W", 0.18, 4.64, 11.51], ["W", 1.92, 7.51, 5.74], ["W", 1.62, 1.96, 11.53], ["W", 6.73, 1.42, 10.28], ["W", 9.85, 7.11, 9.47], ["W", 10.34, 11.05, 11.55], ["W", 10.25, 4.34, 9.53], ["W", 4.14, 10.49, 1.23], ["W", 10.09, 0.44, 9.52], ["W", 6.87, 7.61, 10.22], ["W", 4.79, 12.02, 9.08], ["W", 10.17, 6.18, 12.2], ["W", 10.97, 1.35, 6.84], ["W", 9.03, 5.27, 2.71], ["W", 4.65, 5.19, 1.48], ["W", 12.17, 2.35, 9.35], ["W", 4.63, 7.13, 11.98], ["W", 11.46, 1.72, 2.98], ["W", 7.28, 9.49, 5.81], ["W", 6.07, 7.12, 6.49]]}, "notes_on_the_results": {"doubts": ["Its elements have begun to part, on the scale of the whole cell, so the value may depend on the cell's size.", "Its Si atoms have on average 0.7 N within 2.2 Å. So fast a quench keeps much of the melt's chemical order, and a real film may have more such bonds, and another resistivity."]}, "run_times": ["melting and quenching, on the learned potential PET-MAD-XS, 3 runs (140 atoms): 741 to 752 s each on 4 vCPUs (Intel Xeon).", "relaxations with the learned potential PET-MAD, and not DFT, 3 runs (140 atoms): 32 to 41 s each on 4 vCPUs (Intel Xeon).", "PBEsol relaxation, in VASP, 6 runs (140 atoms): 172 to 4,381 s each on 32 vCPUs (AMD EPYC).", "r²SCAN single point with optical matrix elements, in VASP, 3 runs (140 atoms): 781 to 1,073 s each on 32 vCPUs (AMD EPYC, Intel Xeon).", "PBEsol single point with optical matrix elements, in VASP, 3 runs (140 atoms): 453 to 574 s each on 32 vCPUs (AMD EPYC).", "LDA single point with optical matrix elements, in VASP, 3 runs (140 atoms): 511 to 674 s each on 32 vCPUs (AMD EPYC, Intel Xeon)."]}